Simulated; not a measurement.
{"formula": "GeSi7", "space_group": "P-43m", "property": "point defect", "of": {"defect": "Ga on Ge's site"}, "method": {"name": "DD-RSH-CAM supercell at one k-point, with the atoms held where r²SCAN left them after a search in PBEsol, and corrected for its size", "program": "VASP 6.6.1, with our DFT code for the band gap and the permittivities, and pydefect 0.10.1 for the correction", "known_error": "Four deep acceptors' levels were 0.4 to 1.2 eV deeper than measured."}, "notes": ["Charges from +1 to −1 were calculated, in a supercell of 48 atoms whose images lie 9.5 Å apart. There, at one mean-value k-point, away from Γ, VASP relaxed seven defect structures with PBEsol, and then, with r²SCAN, the best at each charge that the defect held. A relaxation stops, often at its first step in the second functional, once it is predicted to gain under 4 meV more in the first or 8 meV in the second, and that gain is counted. One that runs out of steps may have up to 50 meV left. The size correction (after Kumagai and Oba) uses a static permittivity of 12.0.", "Only the nearest neighbours are listed, so longer bonds may be left out.", "A shallow level's depth isn't the hybrid's own, since the model takes its mass and permittivity from the study in r²SCAN."], "values": {"host_band_gap_eV": 0.93, "stable_charges": [0, -1], "transition_levels": [{"charges": "0/-1", "above_valence_band_eV": 0.05, "below_conduction_band_eV": 0.89, "kind": "shallow acceptor"}]}, "structure": {"cell": {"a": 5.469}, "sites": [["Ge", "1a", 0, 0, 0], ["Si", "3c", 0, 0.5, 0.5], ["Si", "4e", 0.2525, 0.2525, 0.2525]], "relaxed_in": "r²SCAN", "starting_structure": "a calculated one from the Materials Project"}, "ground_state": {"method": "r²SCAN", "program": "our DFT code", "energy_above_hull_meV_per_atom": 4, "magnetic_order": "none"}, "notes_on_the_results": {"notes": ["VASP then ran DD-RSH-CAM on two of the defect's structures and on the perfect cell, with the atoms held. Those are the states that were stable in r²SCAN or might become so, and the hybrid hasn't tested any other charge. The valence-band top is the perfect cell's highest level, moved by r²SCAN's step from its k-point to the true top, and the gap of 0.9 eV is DD-RSH-CAM's by our DFT code. DD-RSH-CAM's share of exact exchange falls from 100% at short range to 8% at long range, which is the inverse of the crystal's electronic permittivity, and is half way between at 0.4 Å.", "As the Fermi level rises through the gap, the defect's charge goes from 0 to −1. (0/−1) is shallow: no deeper state of its hole was found, and a hydrogen-like model with a calculated band mass of 0.5 free-electron masses binds it by roughly 0.047 eV. No positive state was found to be stable in the gap.", "Counting from the valence-band top, the study from r²SCAN's energies, in HSE06's gap of 1.0 eV, has (0/−1) shallow, about 0.047 eV from the valence-band top by a hydrogen-like model.", "At a charge of −1, it has 4 Si at 2.39 Å, where Ge had 4 Si at 2.39 Å.", "The remaining notes are on the crystal's structure and ground state.", "At its size, the gap in r²SCAN is typically 20 to 40% too narrow, by our tests, and can be under half the real one."]}, "run_times": {"this_property": ["Our DFT code, r²SCAN DFPT permittivity and Born charges with their ground state (8 atoms, 256 k-points, further k-points of its own for the field's response): 35 s on 16 vCPUs (Intel Xeon).", "Our DFT code, RPA@r²SCAN dielectric matrix at one q-point with its ground state (8 atoms, 4 k-points, 682 empty bands, 150 eV screening cutoff): 8 s on 16 vCPUs (AMD EPYC).", "Our DFT code, DD-RSH-CAM single point (8 atoms, 5×5×5 k-mesh): 15 s on 16 vCPUs (AMD EPYC).", "Our DFT code, DD-RSH-CAM's screened stand-in single point with band energies (8 atoms, 5×5×5 k-mesh, bands at 1 k-point): 24 s on 16 vCPUs (AMD EPYC).", "Our DFT code, r²SCAN single point (8 atoms, 54 k-points): 7 s on 4 vCPUs (Intel Xeon Platinum 8259CL).", "Our DFT code, HSE06 single point with band energies (8 atoms, 5×5×5 k-mesh, bands at 1 k-point): 12 s on 16 vCPUs (AMD EPYC).", "Our DFT code, r²SCAN single point with band energies (8 atoms, 108 k-points, bands at 4 k-points): 5 s on 4 vCPUs (AMD EPYC).", "Our DFT code, r²SCAN DFPT Γ-point phonons, permittivity and Born charges with their ground state (8 atoms, 256 k-points, further k-points of its own for the field's response): 77 s on 4 vCPUs (Intel Xeon 6975P-C).", "pydefect, finite-size charge corrections, 8 runs: 2 to 3 s each on 4 vCPUs (AMD EPYC), summing to 17 s.", "Its runs, timed or not, include those on the perfect crystal, and the semilocal search for the defect's structures."]}}